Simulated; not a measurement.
{"formula": "Ca5Ga2As6", "space_group": "Pbam", "property": "point defect", "of": {"defect": "Te on As's site", "site": ["As", "4h", 0.1561, 0.0976, 0.5]}, "method": {"name": "DD-RSH-CAM supercell at one k-point, with the atoms held where r²SCAN left them after a search in PBEsol, and corrected for its size", "program": "VASP 6.6.1, with our DFT code for the band gap and the permittivities, and pydefect 0.10.1 for the correction", "known_error": "Seventeen donors' levels were 0.19 eV from measured ones on average, but the six deeper than 0.1 eV were 0.4 off and the worst 1.7."}, "notes": ["Charges from +1 to −1 were calculated, in a supercell of 78 atoms whose images lie 11.4 Å apart. There, at one mean-value k-point, away from Γ, VASP relaxed 13 defect structures with PBEsol, and then, with r²SCAN, the best at each charge that the defect held. A relaxation stops, often at its first step in the second functional, once it is predicted to gain under 4 meV more in the first or 8 meV in the second, and that gain is counted. One that runs out of steps may have up to 50 meV left. The size correction (after Kumagai and Oba) uses a static permittivity of 15.6 to 19.2 by axis, from our DFT code's perturbation theory with r²SCAN. That functional gives this crystal a direct gap of only 0.39 eV, so the permittivity is a rough one, from a coarse k-mesh that avoids the points of high symmetry. Of three sites it is on the one that is lowest at a charge of +1, by 0.19 and 0.57 eV in PBEsol. Its other charges were started only there, and on another site its levels may differ.", "VASP then ran DD-RSH-CAM on four of the defect's structures and on the perfect cell, with the atoms held. Those are the states that were stable in r²SCAN or might become so, and the hybrid hasn't tested any other charge. The valence-band top is the perfect cell's highest level, moved by r²SCAN's step from its k-point to the true top, and the gap of 0.8 eV is DD-RSH-CAM's by our DFT code. DD-RSH-CAM's share of exact exchange falls from 100% at short range to 10% at long range, which is the inverse of the crystal's electronic permittivity, and is half way between at 0.4 Å.", "Only the nearest neighbours are listed, so longer bonds may be left out."], "caution": "Some of these results are doubtful; see the notes after them.", "values": {"host_band_gap_eV": 0.76, "stable_charges": [1, -1], "further_charges_may_be_stable": true, "transition_levels": [{"charges": "+1/-1", "above_valence_band_eV": 0.67, "below_conduction_band_eV": 0.09}]}, "structure": {"cell": {"a": 11.38, "b": 13.171, "c": 4.144}, "sites": [["Ca", "2a", 0, 0, 0], ["Ca", "4g", 0.0888, 0.2518, 0], ["Ca", "4g", 0.175, 0.5145, 0], ["Ga", "4h", 0.1723, 0.7121, 0.5], ["As", "4g", 0.1613, 0.8185, 0], ["As", "4h", 0.019, 0.407, 0.5], ["As", "4h", 0.1561, 0.0976, 0.5]], "relaxed_in": "r²SCAN", "starting_structure": "a measured one from the Crystallography Open Database"}, "ground_state": {"method": "r²SCAN", "program": "our DFT code", "energy_above_hull_meV_per_atom": 0, "magnetic_order": "none"}, "notes_on_the_results": {"notes": ["Those differ slightly, which adds to the error of any difference between the runs, and can by itself fail a check.", "As the Fermi level rises through the gap, the defect's charge goes from +1 to −1. (+1/−1) lies 0.67 eV above the valence-band top and 0.09 eV below the conduction-band bottom. It takes more than one electron at once, but there the charge 0 lies 0.01 eV higher, so near that a negative U isn't shown.", "Counting from the valence-band top, the study from r²SCAN's energies, in HSE06's gap of 0.7 eV, has (+1/0) at 0.52 eV; (0/−1) at 0.56 eV. That puts (+1/0) 0.18 eV and (0/−1) 0.14 eV below HSE06's conduction-band bottom.", "At a charge of +1, it has 1 Ga at 2.76 Å and 6 Ca at 3.12 to 3.15 Å, where As had 1 Ga at 2.47 Å and 6 Ca at 3.00 to 3.03 Å. At a charge of −1, it has 6 Ca at 3.09 to 3.15 Å and 1 Ga at 3.15 Å, where As had 1 Ga at 2.47 Å and 6 Ca at 3.00 to 3.03 Å.", "The level (+1/−1) lies so near the conduction-band bottom that the charge −1 may not be stable.", "The remaining notes are on the crystal's structure and ground state.", "In r²SCAN, a gap as narrow as this crystal's is often half the real one, or less."]}, "run_times": {"this_property": ["Our DFT code, r²SCAN DFPT permittivity and Born charges with their ground state (26 atoms, 72 k-points, further k-points of its own for the field's response): 3.0 min on 16 vCPUs (Intel Xeon 6975P-C).", "Our DFT code, RPA@r²SCAN dielectric matrix at one q-point with its ground state (26 atoms, 2 k-points, 2,591 empty bands, 100 eV screening cutoff): 4.2 min on 16 vCPUs (AMD EPYC).", "Our DFT code, DD-RSH-CAM single point (26 atoms, 24 k-points): 5.9 min on 32 vCPUs (AMD EPYC).", "Our DFT code, DD-RSH-CAM's screened stand-in single point with band energies (26 atoms, 24 k-points, bands at 2 k-points): 7.1 min on 32 vCPUs (AMD EPYC).", "Our DFT code, r²SCAN single point (26 atoms, 20 k-points): 24 s on 4 vCPUs (AMD EPYC).", "Our DFT code, HSE06 single point with band energies (26 atoms, 24 k-points, bands at 2 k-points): 5.7 min on 32 vCPUs (AMD EPYC).", "Our DFT code, r²SCAN single point with band energies (26 atoms, 32 k-points, bands at 4 k-points): 29 s on 4 vCPUs (AMD EPYC).", "Our DFT code, r²SCAN DFPT permittivity and Born charges with their ground state (26 atoms, 12 k-points): 6.8 min on 16 vCPUs (AMD EPYC).", "Our DFT code, r²SCAN DFPT Γ-point phonons with their ground state (26 atoms, 12 k-points): 34 min on 16 vCPUs (AMD EPYC).", "pydefect, finite-size charge corrections, 19 runs: 2 to 3 s each on 4 vCPUs (AMD EPYC), summing to 51 s.", "Its runs, timed or not, include those on the perfect crystal, and the semilocal search for the defect's structures."]}}